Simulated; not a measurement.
{"material": "amorphous Si₂₅Te₅₀S₂₅", "nominal_atomic_percent": {"S": 25.0, "Si": 25.0, "Te": 50.0}, "how_its_cells_were_made": "A learned potential (a NEP) cooled 6 melts of about 100 atoms (starting temperature 1200 K) at 0.7 K/ps, under 0.3 GPa, and another, PET-MAD, annealed them. VASP, in r²SCAN+rVV10 without spin, then relaxed each glass's atoms and volume at 0 K. The melts were cooled under a load, which was chosen to bring six trial glasses near their measured densities. So fast a quench leaves more disorder than a real glass has, and the composition may really crystallise or unmix.", "cell": "Number 6 of 6. One cell's values scatter about the glass's.", "atoms_in_the_cell": {"S": 25, "Si": 25, "Te": 50}, "structure": {"method": "A learned potential's quench, last relaxed in r²SCAN+rVV10 by our DFT code.", "cubic_cell_side_angstrom": 14.94, "positions_angstrom": {"S": [[7.55, 7.02, 9.37], [8.39, 2.95, 14.92], [12.91, 7.71, 11.68], [4.84, 11.63, 0.73], [5.04, 10.76, 9.76], [8.59, 10.1, 8.55], [3.97, 11.73, 3.93], [14.58, 7.63, 14.79], [11.39, 5.75, 14.19], [12.77, 12.95, 14.27], [6.04, 12.21, 6.86], [7.22, 10.33, 4.49], [9.97, 12.76, 12.07], [9.23, 7.54, 12.31], [6.98, 14.01, 3.3], [10.67, 10.95, 5.75], [7.81, 14.3, 14.81], [10.8, 7.27, 9.21], [4.79, 14.28, 9.37], [12.5, 14.44, 10.99], [9.63, 4.35, 10.64], [6.3, 3.72, 9.35], [6.77, 11.43, 12.82], [11.03, 0.72, 14.04], [3.51, 12.5, 12.05]], "Si": [[11.12, 12.97, 10.25], [7.64, 3.61, 11.04], [9.29, 6.45, 10.47], [11.07, 8.85, 5.39], [5.32, 10.89, 5.34], [13.44, 5.79, 14.81], [13.68, 8.9, 13.29], [4.94, 14.03, 7.25], [11.54, 13.97, 12.84], [4.43, 10.32, 2.38], [10.3, 11.2, 7.84], [1.58, 3.52, 9.31], [8.55, 2.18, 1.98], [3.84, 6.49, 2.36], [5.95, 0.77, 4.19], [9.05, 8.05, 8.25], [4.93, 10.89, 11.87], [3.75, 12.48, 9.92], [7.38, 1.3, 14.0], [8.37, 14.78, 1.88], [12.06, 14.51, 0.61], [6.42, 9.17, 2.87], [11.23, 7.55, 13.03], [6.0, 10.29, 14.45], [4.94, 4.77, 10.65]], "Te": [[13.22, 14.48, 6.35], [2.37, 4.76, 3.44], [0.48, 1.4, 6.48], [2.67, 14.02, 6.09], [1.56, 12.41, 8.75], [3.48, 0.66, 3.82], [0.16, 8.12, 4.79], [3.46, 2.76, 0.62], [1.71, 6.85, 11.1], [1.73, 5.6, 5.98], [13.72, 3.8, 6.72], [9.97, 1.19, 5.08], [13.59, 5.22, 2.36], [7.9, 9.33, 0.84], [14.03, 0.83, 1.64], [12.29, 10.94, 9.36], [4.47, 8.76, 13.13], [8.08, 1.17, 11.57], [12.01, 2.42, 8.42], [0.21, 4.53, 13.43], [6.44, 5.07, 12.66], [14.48, 12.3, 5.27], [13.88, 11.72, 2.62], [1.73, 9.82, 6.6], [4.26, 8.81, 6.33], [3.64, 5.52, 0.04], [4.87, 1.45, 13.64], [10.86, 2.66, 2.9], [10.53, 13.56, 2.44], [0.08, 1.52, 9.71], [6.08, 6.76, 3.51], [4.06, 6.9, 9.62], [0.53, 10.56, 12.68], [0.07, 5.55, 9.05], [14.63, 1.94, 12.61], [9.63, 13.59, 8.3], [11.49, 9.74, 14.22], [1.01, 14.7, 0.06], [2.55, 8.67, 2.05], [11.03, 6.0, 3.0], [1.24, 12.11, 1.28], [6.43, 0.98, 6.65], [9.7, 3.11, 7.0], [2.98, 3.37, 11.39], [9.11, 7.32, 5.88], [1.11, 9.57, 10.15], [6.63, 3.03, 3.34], [13.05, 7.82, 6.64], [11.29, 8.8, 2.9], [3.03, 3.29, 7.27]]}}, "density": {"method": "The volume that VASP's r²SCAN+rVV10 gave after the learned potential's quench.", "known_error": "It was about 4% under the measured density in 32 chalcogenide glasses and films.", "g_per_cm3": 3.93}, "thermal_conductivity": {"method": "Calculated by the harmonic theory of Allen and Feldman, in r²SCAN+rVV10 without spin, by our plane-wave PAW DFT code. That relaxed the cell's atoms again at its volume, to 0.003 eV/Å, and found its force constants by perturbation theory, at 300 eV and Γ. They were interpolated to 4×4×4 wavevectors, with the long-ranged forces of the Born charges. A mode's diffusivity sums its couplings to the others by the heat flux, and we gave that sum's delta function a Gaussian's standard deviation of 0.45 meV, which is four spacings of the lower half of the modes. The modes have Bose–Einstein statistics, and the structure is frozen at every temperature. Anharmonicity, the long free paths of sound waves, any electrons' heat and a film's interfaces are left out.", "known_error": "It usually reads low, and it failed its check on changes. For about 35 chalcogenide glasses and films at room temperature, it gave a median of about 0.75 of the measured value, and 0.6 to 1.15 for eight in ten. Most bulk selenides read about 0.7, as did Ge₂Sb₂Te₅, the best-measured film, while one laboratory's films and two Te-rich glasses mostly read high. It followed the changes among bulk Ge–Ga–Se glasses, but among like tellurides it did worse than assuming none. Other temperatures are unchecked, and many such glasses soften or crystallise below 600 K.", "at_300_k_w_per_m_k": 0.121, "along_x_y_and_z_at_300_k_w_per_m_k": [0.0955, 0.113, 0.155], "by_temperature_w_per_m_k": {"100 K": 0.108, "150 K": 0.114, "200 K": 0.118, "250 K": 0.12, "300 K": 0.121, "400 K": 0.123, "500 K": 0.124, "600 K": 0.124}}, "dielectric_response": {"method": "Perturbation theory in r²SCAN+rVV10 by our DFT code, on one shifted k-point, with the ions' part from the harmonic modes at Γ. One soft mode can dominate that part in a cell.", "known_error": "These weren't checked against measurements, and defect levels in a quenched cell's gap can inflate them. In 99 chalcogenide cells the electronic constant was a median 6% above that of a method in VASP, and the static one 9%.", "electronic_dielectric_constant": 7.78, "static_dielectric_constant": 26.4, "mean_born_charges_e": {"S": -1.55, "Si": 2.29, "Te": -0.37}}, "run_times": ["r²SCAN+rVV10 relaxation, perturbation theory with a field and Allen–Feldman sums in our DFT code (100 atoms): 902 s on 16 vCPUs (AMD EPYC)."]}